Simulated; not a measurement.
{"formula": "Mg5GaSn6", "space_group": "Cmmm", "property": "relaxed structure and formation energy", "method": {"name": "r²SCAN", "program": "dft", "known_error": "On alloys and other crystals with few anions or none in our tests, it missed measured formation enthalpies by 0.05 eV per atom and volumes by 1.5% on average. Its competing phases and elements may have used any of our builds. Put on one zero, their energies agreed within 0.13 meV per atom in nine of ten, but about one magnetic run in fifty ended in another state."}, "notes": ["A learned potential took the relaxation's first steps, and DFT finished it. No distortion of lower symmetry was looked for, except any that an order of spins or orbitals brings, so the crystal may be unstable against one.", "The values with spin–orbit coupling rest on a further run, with no atom moved. All the others leave it out.", "The hull is built from a list of measured and predicted phases of these elements, in the same method. Most of those were relaxed by a learned potential and then loosely by DFT, which in a few left the potential's cell as it was.", "The states at the Fermi level are averaged over about 0.1 eV.", "A label such as Mg1 counts that element's sites, in the structure's order.", "The formation energy is relative to hcp Mg, α-Ga and grey Sn.", "Our list of phases has no other structure of this formula, so none was compared.", "r²SCAN puts grey tin, the reference for Sn, about 0.1 eV per atom too far below white tin, the metal (against the real difference in Mehl et al., arXiv:2010.07168). So a metal's formation energy can be about 0.1 eV too high for each Sn atom, as our fit to measured intermetallics also finds, with a wide scatter. That changes its energy above the hull only where elemental Sn is a competing phase."], "structure": {"cell": {"a": 4.666, "b": 13.868, "c": 8.669}, "sites": [["Mg", "2a", 0, 0, 0], ["Mg", "4i", 0, 0.3321, 0], ["Mg", "4j", 0, 0.3394, 0.5], ["Ga", "2d", 0, 0, 0.5], ["Sn", "4l", 0, 0.5, 0.244], ["Sn", "8n", 0, 0.1668, 0.2495]], "relaxed_in": "r²SCAN", "before_relaxation": {"source": "a calculated one from the Alexandria database", "space_group": "Cmmm", "cell": {"a": 4.615, "b": 14.466, "c": 8.609}, "sites": [["Mg", "2a", 0, 0, 0], ["Mg", "4i", 0, 0.3326, 0], ["Mg", "4j", 0, 0.3375, 0.5], ["Ga", "2d", 0, 0, 0.5], ["Sn", "4l", 0, 0.5, 0.2451], ["Sn", "8n", 0, 0.1665, 0.2493]]}}, "values": {"formation_energy_eV_per_atom": -0.027, "energy_above_hull_meV_per_atom": 139, "cohesive_energy_eV_per_atom": 2.61, "band_gap_eV": 0.0, "states_at_fermi_level_per_eV_per_atom": 0.38, "unenhanced_sommerfeld_coefficient_mJ_per_K2_per_mol_of_atoms": 0.89, "density_g_per_cm3": 5.35, "volume_Å3_per_atom": 23.37, "magnetic_order": "none", "formation_energy_with_spin_orbit_eV_per_atom": -0.025, "band_gap_with_spin_orbit_eV": 0.0, "states_at_fermi_level_with_spin_orbit_per_eV_per_atom": 0.38, "dimensions_of_bonding": 3, "is_polar": false, "nearest_neighbours_Å": {"Mg–Sn": 3.14, "Ga–Sn": 3.17}, "neighbours": {"Mg1": "8 Sn (4 at 3.15 and 4 at 3.17 Å) and 4 Mg at 3.30 Å", "Mg2": "8 Sn (4 at 3.15 and 4 at 3.18 Å) and 4 Mg (2 at 3.26 and 2 at 3.30 Å)", "Mg3": "8 Sn (2 at 3.14, 4 at 3.19 and 2 at 3.23 Å), 2 Ga at 3.23 Å and 2 Mg at 3.40 Å", "Ga": "8 Sn (4 at 3.17 and 4 at 3.22 Å) and 4 Mg at 3.23 Å", "Sn1": "6 Mg (2 at 3.14 and 4 at 3.15 Å), 2 Ga at 3.22 Å and 4 Sn at 3.29 Å [cuboctahedron]", "Sn2": "7 Mg at 3.15 to 3.23 Å, 1 Ga at 3.17 Å and 4 Sn (2 at 3.28 and 2 at 3.29 Å) [cuboctahedron]"}, "lowest_mixture_of_other_formulas": [{"formula": "Mg2Sn", "space_group": "Fm-3m", "share_of_atoms": 0.575, "formation_energy_eV_per_atom": -0.26, "structure_is_from": "the Materials Project"}, {"formula": "Sn", "share_of_atoms": 0.308}, {"formula": "Mg2Ga5", "space_group": "I4/mmm", "share_of_atoms": 0.117, "formation_energy_eV_per_atom": -0.137, "structure_is_from": "the Materials Project"}], "energy_above_that_mixture_meV_per_atom": 139}, "notes_on_the_results": {"notes": ["No moments survive from a start with parallel spins."]}, "run_times": {"relaxation_and_ground_state": ["The learned potential PET-MAD, first guess at the structure, which DFT may not use (12 atoms): 16 s on 4 vCPUs (AMD EPYC).", "r²SCAN single point, 3 runs (12 atoms): from 11 s (120 k-points, light settings) to 20 s (120 k-points, spin-polarised, light settings) on 4 vCPUs (AMD EPYC), summing to 48 s.", "r²SCAN relaxation, 2 runs (12 atoms, 6 steps): 14 s (144 k-points) and 15 s (324 k-points) on 16 vCPUs (AMD EPYC).", "r²SCAN single point with band energies (12 atoms, 144 k-points, bands at 166 k-points): 16 s on 16 vCPUs (AMD EPYC).", "r²SCAN single point with density of states (12 atoms, 96 k-points, 768-point k-mesh for the density of states): 13 s on 16 vCPUs (AMD EPYC).", "r²SCAN+SOC single point with density of states (12 atoms, 96 k-points, 768-point k-mesh for the density of states): 44 s on 16 vCPUs (AMD EPYC).", "Together these used 31 vCPU-minutes."]}}